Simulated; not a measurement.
{"material": "Fd-3m MgAl₂O₄(100) on Fm-3m Ag(100)", "what": "A dielectric film's permittivity, and the inverse capacitance of its ideal interface, calculated in r²SCAN+rVV10", "check_against_measurements": "The interface capacitance from this method failed its check against measurements, so it is only an ideal, abrupt interface's and shouldn't be taken for a real device's. On six measured capacitors it did worse than guessing, being about 60 m²/F too low for two of amorphous Al₂O₃, for which sapphire stood in, and from 7 too low to 9 too high for the others. The permittivities were far better than guessing, but also missed the bars that were set beforehand: the static one through a few crystals with soft modes, and the electronic one narrowly.", "cell": {"method": "Both lattices are from r²SCAN+rVV10 in VASP, and the electrode is strained to fit the film. This is the pair's smallest fit, whose faces needn't be those that would grow. The learned potential PET-MAD, with D3's dispersion, relaxed 32 placings and chose the endings and how the two lie. r²SCAN+rVV10 in our DFT code then relaxed the stack to 0.01 eV/Å, within any symmetry that it nearly had, and with the electrode's last 3 Å held where that potential left it. The DFT runs have no spin. It wasn't searched for unstable modes, and nothing tests whether the two would react.", "film": {"bulk_lattice_lengths_A": [8.062, 8.062, 8.062], "atoms": 77, "thickness_between_outer_atoms_A": 23.0, "plane_at_the_interface_before_relaxing": "2 O and 1 Al"}, "electrode": {"bulk_lattice_lengths_A": [4.083, 4.083, 4.083], "atoms": 20, "thickness_between_outer_atoms_A": 8.5, "plane_at_the_interface_before_relaxing": "4 Ag", "strain_in_the_plane": "−1.3% and −1.3%"}, "shortest_distance_across": "2.25 Å, from the electrode's Ag to the film's O"}, "definitions": "The permittivity is along the film's normal. For a film of thickness t, 1/C per area is t/(ε ε₀) plus this one interface's inverse capacitance, and a capacitor's other interface adds its own. t counts from where the film would begin if all its atoms had the density of its middle, and each Å by which that plane is moved into the film adds 11.29/ε m²/F. A negative value only means that the film acts thinner than t. The added oxide thickness is the same quantity in Å of SiO₂. The electrode's imperfect screening is included. A small part of that, the Fermi level's rise within its bands, was worked out from its levels outside the program. Here t counts from 1.85 Å above the electrode's highest atom. Our DFT code's own output counts t from the input's dielectric_boundary, midway between the two sides, and lacks that small part, so it prints another value.", "with_relaxed_ions": {"method": "r²SCAN+rVV10, on 5×5 k-points with 0.15 eV of Gaussian smearing. A charged sheet over the film draws in 3×10¹² electrons per cm², and the values come from a straight line through the potential's change in the film. The ions relax in its field, at 0 K, with the film free along its normal and in shear but clamped in its plane. Constant forces cancel those that the first relaxation left.", "program": "Our DFT code (PAW, 500 eV)", "known_error": "The permittivity was a median of 4% from measurements at room temperature, on 39 crystals, but four of the five measured above 30 came out 18 to 110% too high. The inverse capacitance failed its check, and in trials on about 40 stacks a thicker film, a tighter relaxation or an electrode's finer k-mesh moved it by up to 0.8 m²/F, but for one that then fell into another structure.", "warnings": ["Some of these results are doubtful; see the notes after them."], "errors_from_the_lines_bend_and_any_leak_alone": {"permittivity": 0.1, "inverse_capacitance_m2_per_F": 0.3}, "static_permittivity": 7.97, "inverse_interface_capacitance_m2_per_F": -0.6, "added_oxide_thickness_A": -0.2, "notes_on_the_results": {"warnings": ["The gate stack's results may be inaccurate because the permittivity varies by 1.5% near the middle of the film. Use a thicker film of one material."]}}, "with_frozen_ions": {"method": "r²SCAN+rVV10, on 5×5 k-points with 0.15 eV of Gaussian smearing. A charged sheet over the film draws in 3×10¹² electrons per cm², and the values come from a straight line through the potential's change in the film. The ions are frozen.", "program": "Our DFT code (PAW, 500 eV)", "known_error": "The permittivity was 5% too high on average, against 36 measured crystals. This inverse capacitance wasn't compared with measurements. A k-mesh twice as fine moved it by up to 0.3 m²/F on ten electrodes. VASP repeated it within 0.5 on five of the six stacks that had a value in both codes.", "errors_from_the_lines_bend_and_any_leak_alone": {"permittivity": 0.005, "inverse_capacitance_m2_per_F": 0.09}, "electronic_permittivity": 2.94, "inverse_interface_capacitance_m2_per_F": 0.5, "added_oxide_thickness_A": 0.2}, "bulk_crystal": {"method": "The dielectric response of the film's bulk crystal in r²SCAN+rVV10, along the film's normal, at 0 K and in a fixed cell", "program": "our DFT code", "known_error": "Against measurements, the electronic value was 5% too high on average (41 crystals). The static one was a median of 5% off (43), but up to 60% too high where a mode is soft, and over three times too high in rutile.", "pressure_at_this_lattice_GPa": 0.7, "static_permittivity": 7.88, "electronic_permittivity": 2.94}, "structure": {"about": "As relaxed above. The first 77 atoms are the film's.", "cell_in_the_plane_A": [[5.7, 0.0], [0.0, 5.7]], "symbols": "O Al O Mg O O Al Al O O Mg O O Al Al O O Mg O O Al Al O O Mg O O Al Al O O Mg O O Al Al O O Mg O O Al Al O O Mg O O Al Al O O Mg O O Al Al O O Mg O O Al Al O O Mg O O Al Al O O Mg O Al O Ag Ag Ag Ag Ag Ag Ag Ag Ag Ag Ag Ag Ag Ag Ag Ag Ag Ag Ag Ag", "positions_A": "4.24 0.30 38.97; 2.92 1.05 38.35; 1.35 1.68 38.41; 5.71 0.17 37.81; 2.87 3.89 36.72; 3.05 1.44 36.59; 1.44 2.68 36.69; 4.30 2.82 36.35; 5.67 1.51 36.34; 5.74 4.05 36.60; 2.97 5.47 35.56; 4.52 2.84 34.55; 1.34 2.78 34.67; 0.13 4.22 34.54; 5.79 1.35 34.51; 1.39 5.62 34.43; 4.53 5.61 34.40; 2.89 2.76 33.50; 0.11 1.19 32.61; 0.12 4.36 32.61; 4.38 -0.09 32.50; 1.53 -0.08 32.50; 2.95 4.34 32.39; 2.95 1.19 32.39; 0.09 2.77 31.49; 1.68 -0.08 30.59; 4.23 -0.08 30.59; 2.95 1.34 30.48; 2.95 4.19 30.48; 4.22 2.77 30.37; 1.68 2.77 30.37; 5.80 -0.08 29.47; 2.95 4.04 28.57; 2.95 1.49 28.57; 1.53 2.77 28.46; 4.38 2.77 28.46; 0.10 1.49 28.35; 5.80 4.04 28.35; 2.95 -0.08 27.45; 4.53 2.77 26.55; 1.37 2.77 26.55; 0.10 4.19 26.44; 0.10 1.34 26.44; 1.37 -0.08 26.33; 4.53 -0.08 26.33; 2.95 2.77 25.43; 5.80 1.19 24.53; 5.80 4.34 24.53; 4.38 -0.08 24.42; 1.53 -0.08 24.42; 2.95 4.35 24.31; 2.95 1.19 24.31; 5.80 2.76 23.41; 1.68 -0.08 22.51; 4.23 -0.08 22.51; 2.95 1.35 22.40; 2.95 4.20 22.40; 4.22 2.78 22.29; 1.68 2.78 22.28; 0.10 5.57 21.39; 2.95 4.04 20.48; 2.96 1.50 20.50; 1.52 2.78 20.38; 4.36 2.78 20.37; 5.78 1.49 20.34; 5.78 4.01 20.22; 3.07 -0.07 19.36; 4.50 2.69 18.35; 1.37 2.68 18.51; 5.77 4.14 18.22; 0.11 1.27 18.52; 1.46 -0.06 18.26; 4.65 5.62 18.25; 2.82 2.62 17.19; 0.59 4.15 16.45; 1.84 5.36 16.49; 2.06 1.30 15.99; 0.51 1.36 6.00; 1.93 5.63 8.05; 0.51 1.36 10.11; 1.94 5.61 12.22; 0.52 1.38 14.23; 3.36 1.36 6.00; 4.79 5.63 8.05; 3.35 1.35 10.13; 4.78 5.63 12.20; 3.47 1.37 14.20; 0.51 4.21 6.00; 1.93 2.78 8.05; 0.51 4.21 10.12; 1.94 2.80 12.20; 0.39 4.18 14.21; 3.36 4.21 6.00; 4.79 2.78 8.05; 3.36 4.21 10.11; 4.77 2.79 12.19; 3.31 4.21 14.49"}, "run_times": ["structure search with the learned potential PET-MAD and D3 (97 atoms): 238 s on 16 vCPUs (Intel Xeon).", "r²SCAN+rVV10 relaxation of the stack in our DFT code (97 atoms): 321 s on 16 vCPUs (AMD EPYC).", "r²SCAN+rVV10 gating of the stack with frozen ions in our DFT code (97 atoms): 464 s on 16 vCPUs (AMD EPYC).", "r²SCAN+rVV10 gating of the stack with relaxed ions in our DFT code (97 atoms): 1,646 s on 32 vCPUs (AMD EPYC).", "r²SCAN+rVV10 dielectric response of the bulk crystal in our DFT code (14 atoms): 46 s on 16 vCPUs (AMD EPYC)."]}